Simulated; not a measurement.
{"formula": "K2IrTa3O12", "space_group": "R-3m", "property": "magnetic ground state among collinear orders", "method": {"name": "r²SCAN", "program": "dft", "known_error": "On oxides and halides that come out as metals without a U in our tests, it told rightly whether a magnet has a net moment or is an antiferromagnet in 25 of 44, and gave moments to 32 of 38 that have no magnetic order. Its competing phases and elements may have used any of our builds. Put on one zero, their energies agreed within 0.13 meV per atom in nine of ten, but about one magnetic run in fifty ended in another state."}, "notes": ["The moments are spins alone, and a site's is that within a sphere whose radius is about 0.4 of its atom's shortest bond. That holds only a third to three quarters of a 4d or 5d ion's spin.", "A label such as O1 counts that element's sites, in the structure's order.", "The values with spin–orbit coupling rest on a further run, with no atom moved and the spins started along c. All the others leave it out.", "The polarisation is averaged over about 0.1 eV.", "Without a U, r²SCAN can turn an insulating oxide or halide with moments into a metal.", "The magnetic orders were compared without spin–orbit coupling, which is strong on Ir, and can change which is lowest.", "r²SCAN can give a metal moments that are too large, or that the real one lacks, and can choose the wrong order."], "caution": "Some of these results are doubtful; see the notes after them.", "values": {"magnetic_order": "ferromagnetic", "kind_of_order_is_decided_in_this_method": false, "net_moment_μB_per_formula_unit": 2.0, "magnetisation_T": 0.084, "site_moments_μB": {"Ir": 0.75, "O1": 0.12}, "spin_polarisation_at_fermi_level_percent": 100, "whole_band_gap_of_the_insulating_spin_eV": 1.14, "with_spin_orbit": {"sizes_of_spin_moments_μB": {"Ir": 0.67}, "net_spin_moment_μB_per_formula_unit": 1.89}, "without_it_on_the_same_k_points": {"sizes_of_spin_moments_μB": {"Ir": 0.75}, "net_spin_moment_μB_per_formula_unit": 2.0}, "list_of_orders": [{"order": "parallel spins", "energy_meV_per_magnetic_atom": 0}, {"order": "spins opposed in 1/6 of the Ir–Ir pairs at 7.31 Å", "energy_meV_per_magnetic_atom": 5.0}, {"order": "spins opposed in 1/3 of the Ir–Ir pairs at 7.31 Å", "energy_meV_per_magnetic_atom": 18.7}, {"order": "spins opposed in 2/3 of the Ir–Ir pairs at 7.31 Å", "energy_meV_per_magnetic_atom": 37}, {"order": "spins opposed in all of the Ir–Ir pairs at 7.31 Å", "energy_meV_per_magnetic_atom": 45}]}, "structure": {"cell": {"a": 7.358, "c": 17.854}, "sites": [["K", "6c", 0, 0, 0.3922], ["Ir", "3a", 0, 0, 0], ["Ta", "9d", 0.5, 0, 0.5], ["O", "18h", 0.1213, 0.8787, 0.94], ["O", "18h", 0.1266, 0.8734, 0.1887]], "relaxed_in": "r²SCAN", "starting_structure": "a calculated one from the Alexandria database"}, "ground_state": {"method": "r²SCAN", "program": "dft", "energy_above_hull_meV_per_atom": 85}, "notes_on_the_results": {"notes": ["By their coarse meshes of k-points, the list's energies can be several meV off.", "The magnetic order is undecided, since the lowest states are too close to rank with confidence. One of them has opposed spins and no net moment, and the values are for another.", "This is the lowest state found from 15 collinear starts. The list's distances and energies, per Ir, are from rougher runs with fewer k-points, on the structure relaxed from parallel spins. With the two compared states relaxed and with the full k-points, the best other state (spins opposed in all of the pairs at 7.31 Å) lies 3.2 meV per Ir higher. The list leaves out further states, from +60 up.", "The best other state, which lay at +45 meV per Ir in the rougher runs, has relaxed into a structure that differs from the ground state's by a strain of up to 0.6% and shifts of up to 0.53 Å. A start with parallel spins that is relaxed from there reaches no clearly lower form.", "The Ir ions lie on a symmetry axis and, by a rough count from the net moment, may have their d level partly filled. Uniform strains that split it led to no clearly lower state, but no run started from a Jahn–Teller distortion that alternates from ion to ion. So r²SCAN could have missed a gap that needs such a distortion, or an order of the orbitals or charges.", "The ground state's Fermi level lies about 0.2 eV below a gap of about 0.4 eV, with 1 hole between them for every 18 atoms. It is a half-metal, with its gap in the minority spin.", "Spin–orbit coupling takes the ground state's density of states at the Fermi level from 0.29 to 0.15 per eV per atom."]}}